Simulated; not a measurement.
{"formula": "Tl2SeO4", "space_group": "Pnma", "property": "a first look at the mean thermal expansion and, from orthorhombic up, each axis's", "method": {"name": "quasi-harmonic phonons in a learned potential, starting from the crystal as relaxed in r²SCAN", "program": "the learned potential PET-OMat", "settings": {"potential": "PET-OMat"}, "in_general": "The potential, not DFT, relaxes the crystal, whose phonons are calculated with it pulled and pushed. Grüneisen's relation gives the expansion, at the volume of 0 K. A potential's phonons can change erratically with strain. Which axis expands most is often wrong. The potential gives the forces and stresses. Our own scripts relax the crystal and take its compliance and force constants by finite differences, phonopy interpolates those, and the scripts sum over the modes."}, "values": {"mean_linear_thermal_expansion_at_300_K_by_a_learned_potential_in_10⁻⁶/K": null, "mean_linear_thermal_expansion_from_300_to_1000_K_by_a_learned_potential_in_10⁻⁶/K": null, "mean_Grüneisen_parameter_at_300_K_by_a_learned_potential": null, "thermal_pressure_coefficient_at_300_K_by_a_learned_potential_in_MPa/K": null, "Reuss_bulk_modulus_at_300_K_by_a_learned_potential_in_GPa": null, "heat_capacity_at_constant_pressure_at_300_K_by_a_learned_potential_in_J/(K·mol_of_atoms)": null, "thermal_expansion_along_a_at_300_K_by_a_learned_potential_in_10⁻⁶/K": null, "thermal_expansion_along_b_at_300_K_by_a_learned_potential_in_10⁻⁶/K": null, "thermal_expansion_along_c_at_300_K_by_a_learned_potential_in_10⁻⁶/K": null}, "structure": {"cell": {"a": 8.008, "b": 5.874, "c": 11.257}, "sites": [["Tl", "4c", 0.0153, 0.25, 0.2226], ["Tl", "4c", 0.3252, 0.25, 0.9186], ["Se", "4c", 0.2933, 0.25, 0.5712], ["O", "4c", 0.2537, 0.25, 0.4265], ["O", "4c", 0.4953, 0.25, 0.5982], ["O", "8d", 0.2077, 0.0176, 0.6277]], "relaxed_in": "r²SCAN", "starting_structure": "a measured one from the Crystallography Open Database"}, "notes_on_the_results": {"notes": ["Thermal expansion, quasi-harmonic to first order, in the learned potential PET-OMat, which learned PBE: not settled, since the potential, relaxing the crystal in place of DFT, turns it into layers, chains or molecules, and has no dispersion to hold those together."]}, "run_times": {"this_calculation": ["The learned potential PET-OMat, relaxation (28 atoms): 25 s on 4 vCPUs (AMD EPYC)."]}}